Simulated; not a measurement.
{"material": "amorphous Ta₂O₅", "defect": "C in place of Ta", "method": "These results are calculated by density functional theory, in the hybrid HSE06 unless a key names another functional. The film is modelled by 6 periodic cells, with no surface, which were chosen from 8 for a low energy and a wide gap. First the learned potential PET-MAD-S 1.6 quenched them from the melt at about 70 K/ps, with springs to keep hot anions from pairing. r²SCAN then aged each by keeping whichever of over 100 local disturbances lowered it, and r²SCAN+rVV10 relaxed it to zero stress. Plain r²SCAN then relaxed its atoms once more. Each site is a random Ta atom of a cell. The film only relaxes about the defect, and isn't melted or annealed with it, so an impurity that was there during growth may be bonded otherwise. Our plane-wave PAW DFT code relaxed each charge at fixed volume and spin, first in r²SCAN (500 eV) from distorted starts and from the neighbouring charges' structures, and then in HSE06 (450 eV) from the best of those, at Γ. Spin–orbit coupling and zero-point motion are left out. Charged cells have Kumagai and Oba's correction, and vertical levels that of Gake et al., both in our own code, with the film's dielectric constants from perturbation theory in r²SCAN, at Γ in one to three of its cells.", "known_error": "In our tests, mostly on vacancies, H and main-group guests in oxides and nitrides, a site's thermodynamic level in HSE06 moved by 0.05 eV in VASP at the same structures (root mean square), by 0.2 in a cell four times as large, and by 0.2 with 60% more starts, which moved a mean of six sites by 0.1. Most hardly moved, and a few by 1 eV or more. Those starts moved HSE06's vertical levels by 0.4 eV, and formation energies in both HSE06 and r²SCAN by 0.2, apart from two sites in Si₃N₄. Where we compared them, HSE06's gaps of such cells lay from about 1.5 eV under measured ones (SiO₂ and AlN) to about 1 over (Nb₂O₅), so whether a level near an edge is in a real film's gap isn't settled.", "check_against_measurements": "In HSE06, eleven vertical levels in amorphous oxides were 0.9 eV from measured absorption, photoemission and detrapping energies (root mean square), which misses our bar of 0.6, though an absorption also has the attraction that these leave out. The error in a change was 1.2 eV, against 2.1 for predicting none. HSE06's thermodynamic levels in two silicate glasses failed against redox potentials in melts: under 80% of pairs were in order, and changes were worse than predicting none. A melt compensates each charge and these cells don't, and the errors follow the defect's charge, by about 1 eV for each unit.", "warnings": [], "definitions": "A level is the Fermi level at which two relaxed charges are equal in energy, whatever barrier lies between them. A vertical level keeps the atoms of its first charge, and has no attraction between electron and hole. Each method's edges are its own highest filled and lowest empty levels of the same cell with nothing added. They can be tail states, and they and the film's own traps can lie on the miscoordinated atoms that a fast quench leaves. U is the level at which a charge gains an electron less that at which it loses one. It is given only at sites where every carrier is on or beside the defect, and the spin on the C changes in both steps with no bond between anions made or broken, so its mean needn't be the difference of the mean levels. A carrier counts as spread if under about half of it lies in a sphere of 15 atoms' volume. So small a cell can't hold a shallow, hydrogen-like state. A state with no unpaired electron is spin-restricted. Each method has its own state of each charge, which is the lowest that it found, except that one with a spread carrier has to be 0.7 eV lower to count, and one with a carrier trapped elsewhere 0.5 eV. Charges that weren't tried can be lower, as the film itself can trap further carriers. A bond is any contact within 0.45 Å of the covalent radii's sum that no third atom bridges at over 80°. Formation energies have the Fermi level at the method's own valence edge, and exchange atoms with graphite and bcc Ta. They leave out what the glass itself gained, where undoing the defect shows a gain. If the C held all the change, its formal valence would be the charge plus 5.", "charges_tried": ["0", "−1", "−2", "−3"], "sites": 6, "levels": [{"charges": "0/−1", "above_valence_edge_in_hse06_ev": {"mean": 1.09, "standard_deviation": 0.36, "sites": 6}, "below_conduction_edge_in_hse06_ev": {"mean": 3.79, "standard_deviation": 0.31, "sites": 6}, "above_valence_edge_by_site_in_hse06_ev": [1.29, 0.84, 0.9, 1.57, 0.63, 1.32], "above_valence_edge_where_all_carriers_are_on_or_beside_the_defect_in_hse06_ev": {"mean": 1.02, "standard_deviation": 0.5, "sites": 3}, "above_valence_edge_in_r2scan_ev": {"mean": 0.46, "standard_deviation": 0.3, "sites": 6}, "notes_on_hse06": ["At 3 of the 6 sites a carrier lies mainly on the film's atoms beyond the defect's first neighbours at charge 0, in a trap that the film has anyway or that the defect made.", "At 3 of the 6 sites the spin changes on the atoms beside the C, and hardly on the C itself."]}, {"charges": "−1/−2", "above_valence_edge_in_hse06_ev": {"mean": 4.63, "standard_deviation": 0.07, "sites": 6}, "below_conduction_edge_in_hse06_ev": {"mean": 0.25, "standard_deviation": 0.05, "sites": 6}, "above_valence_edge_by_site_in_hse06_ev": [4.54, 4.59, 4.61, 4.75, 4.62, 4.68], "above_valence_edge_where_all_carriers_are_on_or_beside_the_defect_in_hse06_ev": {"mean": 4.59, "sites": 1}, "above_valence_edge_in_r2scan_ev": {"mean": 3.92, "standard_deviation": 0.23, "sites": 6}, "notes_on_hse06": ["At 5 of the 6 sites a carrier lies mainly on the film's atoms beyond the defect's first neighbours at charge −2, in a trap that the film has anyway or that the defect made."]}, {"charges": "−2/−3", "above_valence_edge_in_hse06_ev": {"mean": 4.3, "standard_deviation": 0.79, "sites": 6}, "below_conduction_edge_in_hse06_ev": {"mean": 0.58, "standard_deviation": 0.75, "sites": 6}, "above_valence_edge_by_site_in_hse06_ev": [4.64, 3.33, 3.34, 4.57, 5.23, 4.71], "above_valence_edge_where_all_carriers_are_on_or_beside_the_defect_in_hse06_ev": {"mean": 3.33, "sites": 1}, "above_valence_edge_in_r2scan_ev": {"mean": 3.49, "standard_deviation": 1.02, "sites": 6}, "notes_on_hse06": ["At 3 of the 6 sites a carrier lies mainly on the film's atoms beyond the defect's first neighbours at charge −2, in a trap that the film has anyway or that the defect made.", "At 2 of the 6 sites a carrier lies mainly on the film's atoms beyond the defect's first neighbours at charge −2 and −3, in a trap that the film has anyway or that the defect made.", "At 1 of the 6 sites it lies above the conduction edge, so charge −3 is at best metastable."]}, {"charges": "−1/−3", "above_valence_edge_in_hse06_ev": {"mean": 4.47, "standard_deviation": 0.4, "sites": 6}, "below_conduction_edge_in_hse06_ev": {"mean": 0.42, "standard_deviation": 0.36, "sites": 6}, "above_valence_edge_by_site_in_hse06_ev": [4.59, 3.96, 3.97, 4.66, 4.93, 4.69], "above_valence_edge_where_all_carriers_are_on_or_beside_the_defect_in_hse06_ev": {"mean": 4.39, "standard_deviation": 0.5, "sites": 4}, "above_valence_edge_in_r2scan_ev": {"mean": 3.71, "standard_deviation": 0.49, "sites": 6}, "notes_on_hse06": ["At 2 of the 6 sites a carrier lies mainly on the film's atoms beyond the defect's first neighbours at charge −3, in a trap that the film has anyway or that the defect made.", "At 1 of the 6 sites it lies above the conduction edge, so charge −3 is at best metastable."]}], "vertical_levels": [{"from_charge": "0", "to_charge": "−1", "above_valence_edge_in_hse06_ev": {"mean": 2.93, "standard_deviation": 0.82, "sites": 3}, "below_conduction_edge_in_hse06_ev": {"mean": 2.0, "standard_deviation": 0.72, "sites": 3}, "above_valence_edge_by_site_in_hse06_ev": [null, 2.55, null, 3.87, 2.36, null], "notes_on_hse06": ["At 3 of the 6 sites there is no value, as a carrier lay away from the defect, the orbital nearest the gap wasn't the defect's, the changed state wasn't found on it, or a calculation failed. The mean leaves such sites out."]}, {"from_charge": "−2", "to_charge": "−1", "above_valence_edge_in_hse06_ev": {"mean": 1.38, "sites": 1}, "below_conduction_edge_in_hse06_ev": {"mean": 3.46, "sites": 1}, "above_valence_edge_by_site_in_hse06_ev": [null, 1.38, null, null, null, null], "notes_on_hse06": ["At 5 of the 6 sites there is no value, as a carrier lay away from the defect, the orbital nearest the gap wasn't the defect's, the changed state wasn't found on it, or a calculation failed. The mean leaves such sites out."]}, {"from_charge": "−3", "to_charge": "−2", "above_valence_edge_in_hse06_ev": {"mean": 1.81, "standard_deviation": 0.57, "sites": 3}, "below_conduction_edge_in_hse06_ev": {"mean": 3.06, "standard_deviation": 0.56, "sites": 3}, "above_valence_edge_by_site_in_hse06_ev": [null, 1.29, null, null, 1.71, 2.43], "notes_on_hse06": ["At 3 of the 6 sites there is no value, as a carrier lay away from the defect, the orbital nearest the gap wasn't the defect's, the changed state wasn't found on it, or a calculation failed. The mean leaves such sites out."]}], "u_by_charge_in_hse06_ev": {"−2": {"mean": -1.26, "sites": 1}}, "states_in_hse06": [{"charge": "0", "sites_by_where_its_carriers_lie": {"some trapped elsewhere in the film": 3, "on or beside the defect": 3}, "sites_where_it_is_the_lowest_of_the_charges_tried_somewhere_in_the_gap": 6, "sites_by_unpaired_electrons": {"1": 6}, "sites_by_element_with_most_spin": {"O": 6}, "the_guests_spin_and_bonds_are_of": "the 3 of these sites with no carrier elsewhere", "spin_on_the_added_C_where_the_state_has_unpaired_electrons": {"mean": -0.01, "standard_deviation": 0.01, "sites": 3}, "bonds_of_the_added_C": {"O": {"mean_number": 3.0, "mean_length_angstrom": 1.27}}, "formation_energy_in_r2scan_ev": {"mean": 8.34, "standard_deviation": 0.39, "sites": 6}}, {"charge": "−1", "sites_where_it_is_the_lowest_of_the_charges_tried_somewhere_in_the_gap": 6, "sites_by_unpaired_electrons": {"0": 6}, "bonds_of_the_added_C": {"O": {"mean_number": 3.0, "mean_length_angstrom": 1.28}}, "formation_energy_in_r2scan_ev": {"mean": 8.81, "standard_deviation": 0.34, "sites": 6}}, {"charge": "−2", "sites_by_where_its_carriers_lie": {"some trapped elsewhere in the film": 5, "on or beside the defect": 1}, "sites_where_it_is_the_lowest_of_the_charges_tried_somewhere_in_the_gap": 3, "sites_by_unpaired_electrons": {"1": 6}, "sites_by_element_with_most_spin": {"Ta": 5, "C": 1}, "the_guests_spin_and_bonds_are_of": "the 1 of these sites with no carrier elsewhere", "spin_on_the_added_C_where_the_state_has_unpaired_electrons": {"mean": 0.6, "sites": 1}, "bonds_of_the_added_C": {"O": {"mean_number": 2.0, "mean_length_angstrom": 1.23}}, "formation_energy_in_r2scan_ev": {"mean": 12.73, "standard_deviation": 0.4, "sites": 6}}, {"charge": "−3", "sites_by_where_its_carriers_lie": {"on or beside the defect": 4, "some trapped elsewhere in the film": 2}, "sites_where_it_is_the_lowest_of_the_charges_tried_somewhere_in_the_gap": 5, "sites_by_unpaired_electrons": {"0": 6}, "the_guests_spin_and_bonds_are_of": "the 4 of these sites with no carrier elsewhere", "bonds_of_the_added_C": {"O": {"mean_number": 2.0, "mean_length_angstrom": 1.3}, "Ta": {"mean_number": 1.0, "mean_length_angstrom": 2.31}}, "formation_energy_in_r2scan_ev": {"mean": 16.22, "standard_deviation": 1.04, "sites": 6}}], "film": {"cells": 6, "atoms_in_a_cell": {"O": 75, "Ta": 30}, "atoms_of_all_its_cells_by_number_of_bonds_in_r2scan": {"O": {"2": 305, "3": 144, "4": 1}, "Ta": {"4": 2, "5": 50, "6": 109, "7": 18, "8": 1}}, "density_in_r2scan_rvv10_g_per_cm3": 7.66, "static_dielectric_constant_in_r2scan": 22.49, "electronic_dielectric_constant_in_r2scan": 4.44, "gap_in_hse06_ev": 4.88, "gap_in_r2scan_ev": 3.78, "cells_found_to_trap_one_hole_stably_with_nothing_added_in_hse06": "6 of 6", "level_of_that_hole_above_valence_edge_in_hse06_ev": {"mean": 1.01, "standard_deviation": 0.08, "sites": 6}, "cells_found_to_trap_one_electron_stably_with_nothing_added_in_hse06": "6 of 6", "level_of_that_electron_above_valence_edge_in_hse06_ev": {"mean": 4.6, "standard_deviation": 0.14, "sites": 6}}, "run_times": ["a batch of r²SCAN relaxations in our DFT code, 127 runs (105 atoms): 13 to 863 s each on 16 vCPUs (AMD EPYC, Intel Xeon).", "a batch of HSE06 relaxations in our DFT code, 43 runs (105 atoms): 45 to 1,216 s each on 16 vCPUs (AMD EPYC).", "a batch of HSE06 single points in our DFT code, 4 runs (105 atoms): 44 to 167 s each on 16 vCPUs (AMD EPYC)."]}